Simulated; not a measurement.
{"formula": "LaIr4Ga6", "space_group": "P-6m2", "property": "electric field gradients and quadrupole couplings", "method": {"name": "r²SCAN", "program": "dft", "known_error": "In our tests on 74 crystals, 83 quadrupole couplings of various elements lay typically 10% from the measured ones, and within 25% four times in five, though small ones can be far off."}, "notes": ["Spin–orbit coupling is left out, which can move the gradients at and beside Ir. In our tests it moved some heavy elements' by next to nothing, and Bi's in Bi₂Se₃ by over half."], "caution": "Some of these results are doubtful; see the notes after them.", "structure": {"cell": {"a": 7.346, "c": 3.953}, "sites": [["La", "1a", 0, 0, 0], ["Ir", "1c", "1/3", "2/3", 0], ["Ir", "3k", 0.7953, 0.2047, 0.5], ["Ga", "3j", 0.5327, 0.4673, 0], ["Ga", "3k", 0.1964, 0.8036, 0.5]], "relaxed_in": "r²SCAN", "starting_structure": "a calculated one from the Alexandria database"}, "values": {"sites": null}, "ground_state": {"method": "r²SCAN", "program": "dft", "energy_above_hull_meV_per_atom": 34, "magnetic_order": "none"}, "notes_on_the_results": {"notes": ["The gradients are for atoms at rest. Vzz is the tensor's principal value of largest size, in 10²¹ V/m², and η its asymmetry. C_Q is the size of eQVzz/h, for ¹⁹¹Ir, which has spin 3/2 and Q = +816 mb (Stone, IAEA, INDC(NDS)-0833, 2021). A site's number counts its element's sites in the structure's order. None is given as a value, since a gradient at Ir didn't settle.", "The gradient at Ir1 didn't settle, since its Vzz of about −0.58 changes by 0.58 on a coarser mesh of k-points.", "At Ir2, Vzz = +17.4 along c and η = 0.77, so ¹⁹¹Ir has C_Q = 344 MHz and its NQR line at 188 MHz.", "By Löwdin's projections, Ir2's d orbitals hold 8.13 electrons, and dxy + dx²−y² − (dxz + dyz)/2 − dz² is −0.04, with z along the axis of Vzz. These counts move charge from anions to cations, so they compare only between sites with like neighbours, and to about 0.03 electron. A positive imbalance makes Vzz more positive, but uneven p orbitals, which aren't counted, often outweigh it.", "Vzz at other sites: La −10.9, Ga1 −3.63, Ga2 +4.37.", "At another element's site that isn't called unsure, a coarser mesh of k-points may change the gradient by up to a quarter, or by 0.04 × 10²¹ V/m² where it is small."]}, "run_times": {"this_property": ["r²SCAN single point with electric field gradients (11 atoms, 1,296 k-points, 800 eV cutoff): 70 s on 16 vCPUs (AMD EPYC).", "r²SCAN single point with electric field gradients (11 atoms, 637 k-points, 800 eV cutoff): 3.0 min on 4 vCPUs (AMD EPYC).", "r²SCAN single point (11 atoms, 637 k-points): 38 s on 4 vCPUs (AMD EPYC).", "Together these used 33 vCPU-minutes."]}}